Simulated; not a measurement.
{"what": "The passage of one Ni atom through monolayer h-BN with a Stone–Wales defect.", "series": ["Metals through monolayer h-BN with a Stone–Wales defect (the metal changes)", "Ni through openings in monolayer h-BN (the opening changes)", "Ni through sheets with a Stone–Wales defect (the sheet changes)"], "method": "Plane-wave PAW DFT in our DFT code, with a smooth cutoff about 510 eV, Gaussian smearing of 0.01 eV, a dipole correction and a search for lower electronic states at each minimum and top. Structures, and every value that names no other method, are from r²SCAN+rVV10 on Γ alone, at its own lattice constant. The values of HSE06+rVV10, rev-vdW-DF2, RPBE are single points at those structures, and not their own minima or saddles. HSE06's rVV10 has our DFT code's own fitted damping. RPBE has no dispersion. The periodic cell is neutral, with one guest, and the sheet free-standing, with no substrate, metal film or field. Energies are static, with no zero-point or thermal terms, and with collinear spin and no spin–orbit coupling.", "search": "The learned potential PET-MAD-S 1.6 proposed the structures: it dropped the atom on up to ten spots of each face (or of one, where they're alike) and put it at 16 random places in the sheet, all within 2.5 Å of the defect's middle, and relaxed 15 ways through, of which 3 had their minima relaxed in DFT. The minima and tops given here were then relaxed in r²SCAN+rVV10, with every atom free and the cell fixed, the tops by a climbing elastic band. The atom was also dropped into the widest channel in r²SCAN+rVV10 itself. The path is the lowest over all those hops, which may be joined through copies by symmetry. Hops that looked far lower than the highest weren't climbed. No path was tried on which the atom stays behind in place of one of the sheet's, so a lower route may exist.", "lab_check": "The barriers are unchecked, as we found no measured one for a metal's passage through a known opening. Against related measurements, mostly on supported sheets or bulk crystals, r²SCAN+rVV10 missed two of our marks. Taking a top under the free atom's energy plus 0.3 eV as passable, it gave 4 of 5 reported outcomes (3 of them inferred with DFT's help), but not the only one that was blocked, Au at bilayer silica. For K on graphene it gave a binding 46% (0.46 eV) stronger, and a height just over 7% lower, than those on graphite, against marks of 25% and 7%. It met our marks on 6 bond lengths in graphene's holes (1.2% off on average; 4 are EXAFS fits of N-doped carbon powders) and on adatoms' sites and magnetism (5 of 6 right, but not Co's site).", "known_errors": "The search can miss a lower path or minimum. A second one, with other random starts and twice the effort, moved 5 of 58 random cases' barriers by over 0.1 eV: one down by 0.4 eV (53%), and four up by 8 to 14%. Another learned potential led DFT to a barrier over 0.1 eV lower in 2 of 27 (by 4 to 5%), and to such a deeper minimum in 1 of 28 (by 7% of its binding). Cells about twice as large moved 10 barriers by 0.05 eV on average (1.5% of their mean, but 45% of the smallest), and their binding energies by up to 7%, though the cases that depend most on the k-mesh weren't among them. In 4 cases VASP, on the same structures, differed by up to 0.02 eV in the barrier (at most 8%) and up to 0.13 eV in the binding energy (29% of that one).", "definitions": "A minimum counts if the guest has pulled none of the sheet's atoms from its place and lies within 3.3 Å of the defect's axis, or else only where no other was found. A landing is the lowest such one that an atom dropped from that side relaxed into, which can lie within the sheet, or at which the proposed paths stopped at over 0.5 Å from the middle on that side, if the way from there has the same top. A barrier is the path's top over that landing, so it leaves out the energy to get away again afterwards. The binding energy is the free atom's and the empty sheet's, less that of the deepest minimum that counts, which needn't lie on the path. A height is over the sheet's middle plane, as that lies about the atom. The solid metal is fcc Ni.", "empty_sheet": {"cell": "B36N36", "unstrained_lattice_constant_A": 2.499, "faces_are_alike": false, "widest_straight_channel_radius_to_the_nuclei_A": 1.52, "buckling_A": 1.64, "cell_moment_muB": {"r²SCAN+rVV10": 0.0, "HSE06+rVV10": 0.0, "rev-vdW-DF2": 0.0, "RPBE": 0.0}, "highest_filled_and_lowest_empty_level_from_the_upper_vacuum_eV": {"r²SCAN+rVV10": [-5.66, -1.74], "HSE06+rVV10": [-6.22, -1.52]}, "about": "This is the lowest form that was found from starts near the plain cut. One whose atoms have hopped to other sites could be lower.", "largest_move_as_the_opening_relaxed_A": 0.89}, "free_atom_moment_muB": {"r²SCAN+rVV10": 2.0, "HSE06+rVV10": 2.0, "rev-vdW-DF2": 2.0, "RPBE": 2.0}, "outcome": "In the atom's deepest minimum the rotated bond has turned back, so the defect is gone, which gains the sheet alone 7.2 eV in r²SCAN+rVV10. So no binding energy is given.", "energies": {"barrier_from_below_eV": {"r²SCAN+rVV10": 1.22, "HSE06+rVV10": 1.11, "rev-vdW-DF2": 1.4, "RPBE": 1.54}, "top_over_the_free_atom_eV": {"r²SCAN+rVV10": -0.48, "HSE06+rVV10": 0.16, "rev-vdW-DF2": -0.7, "RPBE": 0.04}, "top_over_the_solid_metal_eV": {"r²SCAN+rVV10": 4.37}, "top_over_an_adatom_on_the_perfect_sheet_eV": {"r²SCAN+rVV10": 0.18, "HSE06+rVV10": 0.39, "rev-vdW-DF2": 0.41, "RPBE": 0.47}}, "landing_from_above": {"height_A": 1.57, "nearest_neighbours_A": {"N": [1.89], "B": [2.08, 2.1, 2.22]}, "guest_hirshfeld_moment_muB": 0.0, "guest_bader_charge_e": 0.26, "largest_move_of_a_sheet_atom_A": 0.2, "cell_moment_muB": {"r²SCAN+rVV10": 0.0, "HSE06+rVV10": 0.0, "rev-vdW-DF2": 0.0, "RPBE": 0.0}, "highest_filled_and_lowest_empty_level_from_the_upper_vacuum_eV": {"r²SCAN+rVV10": [-4.18, -2.66], "HSE06+rVV10": [-4.86, -2.27]}}, "landing_from_below": {"height_A": -1.99, "nearest_neighbours_A": {"B": [1.85, 1.87]}, "guest_hirshfeld_moment_muB": 0.0, "guest_bader_charge_e": -0.22, "largest_move_of_a_sheet_atom_A": 0.71, "cell_moment_muB": {"r²SCAN+rVV10": 0.0, "HSE06+rVV10": 0.0, "rev-vdW-DF2": 0.0, "RPBE": 0.0}, "highest_filled_and_lowest_empty_level_from_the_upper_vacuum_eV": {"r²SCAN+rVV10": [-4.38, -2.73], "HSE06+rVV10": [-5.23, -2.43]}}, "deepest_minimum": {"height_A": 1.8, "nearest_neighbours_A": {"N": [1.84]}, "guest_hirshfeld_moment_muB": 0.02, "guest_bader_charge_e": 0.16, "sheet_bonds_opened": ["B–B from 1.69 to 2.49 Å", "N–N from 1.45 to 2.51 Å"], "sheet_bonds_made": ["B–N from 2.47 to 1.47 Å", "B–N from 2.64 to 1.44 Å"], "largest_move_of_a_sheet_atom_A": 1.06, "cell_moment_muB": {"r²SCAN+rVV10": 0.0, "HSE06+rVV10": 0.0, "rev-vdW-DF2": 0.0, "RPBE": 0.0}, "highest_filled_and_lowest_empty_level_from_the_upper_vacuum_eV": {"r²SCAN+rVV10": [-3.99, -2.57], "HSE06+rVV10": [-4.41, -2.23]}}, "top_of_the_path": {"height_A": 1.29, "nearest_neighbours_A": {"B": [1.82, 2.19, 2.24], "N": [1.87]}, "guest_hirshfeld_moment_muB": 0.0, "guest_bader_charge_e": 0.25, "sheet_bonds_opened": ["B–N from 1.51 to 2.14 Å"], "largest_move_of_a_sheet_atom_A": 0.88, "cell_moment_muB": {"r²SCAN+rVV10": 0.0, "HSE06+rVV10": 0.0, "rev-vdW-DF2": 0.0, "RPBE": 0.0}, "highest_filled_and_lowest_empty_level_from_the_upper_vacuum_eV": {"r²SCAN+rVV10": [-4.12, -2.67], "HSE06+rVV10": [-5.21, -2.31]}, "energy_of_bending_the_sheet_alone_eV": 2.56}, "path": {"about": "From above to below, in r²SCAN+rVV10. Energies count from the landing from above, and the images' include the smearing's entropy.", "steps": [{"minimum_eV": 0.0, "height_A": 1.57, "nearest_neighbours_A": {"N": [1.89], "B": [2.08, 2.1, 2.22]}}, {"hop": "climbed", "top_eV": 0.86, "images_height_A": [1.57, 1.66, 1.41, 1.29, 0.71, 0.72], "images_eV": [0.0, 0.07, 0.41, 0.86, 0.61, 0.55], "images_cell_moment_muB": [0, 0, 0, 0, 0, 0]}, {"minimum_eV": 0.55, "height_A": 0.72, "nearest_neighbours_A": {"B": [1.8, 1.83, 2.15, 2.21], "N": [1.82, 2.1]}}, {"hop": "climbed", "top_eV": 0.85, "images_height_A": [0.72, 0.61, -0.25, -0.88, -1.23, -1.81, -1.99], "images_eV": [0.55, 0.62, 0.84, 0.7, 0.54, -0.21, -0.36], "images_cell_moment_muB": [0, 0, 0, 0, 0, 0, 0]}, {"minimum_eV": -0.36, "height_A": -1.99, "nearest_neighbours_A": {"B": [1.85, 1.87]}}], "crosses_this_far_from_the_axis_A": 1.6, "higher_paths_tops_eV": [0.91, 1.28]}, "structures": {"about": "Cartesian positions in Å, from r²SCAN+rVV10, of the guest and of 24 of the sheet's atoms about its way.", "cell": [[14.996, 0.0, 0.0], [-7.498, 12.987, 0.0], [0.0, 0.0, 14.0]], "empty": ["B -0.38 -0.44 -0.41", "N 0.29 0.62 0.12", "B -1.72 2.45 0.18", "N -0.36 1.90 0.38", "B 1.82 -3.98 -0.34", "B 0.43 -1.92 -0.59", "N 1.75 -2.51 -0.36", "B 1.76 0.66 0.34", "N 2.94 -0.26 0.14", "B 0.75 2.72 0.72", "N 1.98 1.99 0.79", "B 2.96 -1.73 -0.09", "N 4.25 -2.46 -0.05", "B 4.28 0.40 0.23", "B 3.22 2.64 0.67", "N 4.40 1.84 0.42", "N -3.21 -2.63 -0.62", "B -3.01 0.27 -0.32", "N -1.82 -0.55 -0.58", "N -2.97 1.72 -0.06", "B -0.67 -4.13 -0.63", "N 0.61 -4.77 -0.45", "B -1.95 -1.98 -0.74", "N -0.71 -2.74 -0.86"], "landing_from_above": ["Ni 0.43 -0.74 1.30", "B -0.39 -0.41 -0.60", "N 0.24 0.65 0.04", "B -1.73 2.46 0.12", "N -0.37 1.92 0.32", "B 1.83 -3.97 -0.31", "B 0.44 -1.88 -0.61", "N 1.77 -2.50 -0.37", "B 1.76 0.59 0.41", "N 2.98 -0.26 0.07", "B 0.75 2.71 0.72", "N 1.96 1.95 0.85", "B 2.99 -1.73 -0.14", "N 4.27 -2.47 -0.09", "B 4.30 0.40 0.17", "B 3.21 2.61 0.69", "N 4.40 1.83 0.41", "N -3.21 -2.64 -0.58", "B -3.02 0.28 -0.41", "N -1.85 -0.54 -0.72", "N -2.98 1.73 -0.14", "B -0.67 -4.11 -0.52", "N 0.61 -4.76 -0.36", "B -1.96 -1.98 -0.74", "N -0.72 -2.73 -0.76"], "landing_from_below": ["Ni 0.61 -0.84 -2.44", "B -0.49 -0.23 -1.07", "N 0.26 0.59 -0.22", "B -1.74 2.43 0.04", "N -0.39 1.85 0.21", "B 1.86 -4.00 -0.25", "B 0.55 -2.04 -1.01", "N 1.81 -2.56 -0.49", "B 1.74 0.62 0.03", "N 2.95 -0.28 -0.13", "B 0.72 2.67 0.55", "N 1.95 1.93 0.55", "B 3.01 -1.75 -0.28", "N 4.29 -2.48 -0.13", "B 4.28 0.40 0.03", "B 3.20 2.60 0.51", "N 4.38 1.83 0.26", "N -3.17 -2.60 -0.32", "B -3.06 0.29 -0.48", "N -1.91 -0.51 -0.85", "N -3.00 1.73 -0.23", "B -0.65 -4.06 -0.26", "N 0.62 -4.74 -0.19", "B -1.94 -1.94 -0.65", "N -0.69 -2.68 -0.65"], "deepest_minimum": ["Ni -0.63 1.80 1.85", "B -0.62 0.34 0.10", "N 0.63 -0.37 0.04", "B -1.89 2.54 0.10", "N -0.62 1.80 0.01", "B 1.88 -3.97 -0.01", "B 0.63 -1.81 0.01", "N 1.88 -2.53 -0.01", "B 1.88 0.36 0.02", "N 3.13 -0.36 -0.01", "B 0.64 2.54 0.11", "N 1.89 1.80 0.04", "B 3.13 -1.81 -0.02", "N 4.38 -2.53 -0.03", "B 4.38 0.36 -0.01", "B 3.13 2.52 0.02", "N 4.38 1.80 0.00", "N -3.13 -2.53 -0.01", "B -3.13 0.36 0.01", "N -1.88 -0.37 0.03", "N -3.14 1.80 0.03", "B -0.62 -3.97 0.00", "N 0.62 -4.69 0.00", "B -1.88 -1.81 0.01", "N -0.62 -2.53 0.01"], "top_of_the_path": ["Ni 1.76 -1.00 1.59", "B -0.45 -0.41 0.35", "N 0.05 0.72 0.97", "B -1.80 2.52 0.45", "N -0.49 2.03 0.83", "B 1.84 -3.99 -0.21", "B 0.46 -1.88 0.00", "N 1.80 -2.53 -0.05", "B 1.49 0.75 1.18", "N 3.13 -0.43 0.45", "B 0.70 2.82 0.81", "N 1.92 2.09 1.02", "B 3.11 -1.81 0.07", "N 4.35 -2.53 -0.11", "B 4.34 0.35 0.40", "B 3.18 2.62 0.61", "N 4.38 1.81 0.47", "N -3.16 -2.60 -0.54", "B -3.03 0.28 0.04", "N -1.83 -0.55 -0.05", "N -3.02 1.74 0.25", "B -0.64 -4.08 -0.49", "N 0.63 -4.76 -0.36", "B -1.92 -1.94 -0.38", "N -0.67 -2.67 -0.40"]}, "run_times": ["relaxation with r²SCAN+rVV10 in our DFT code (2 atoms): 4 s on 8 vCPUs (AMD EPYC).", "starting structures, relaxed by the learned potential PET-MAD-S 1.6 (72 atoms): 128 s on 4 vCPUs (AMD EPYC).", "r²SCAN+rVV10 relaxations in our DFT code, with searches for lower electronic states, 33 runs (72 to 73 atoms): 30 to 707 s each on 16 vCPUs (AMD EPYC, Intel Xeon).", "a search for resting places and paths, by the learned potential PET-MAD-S 1.6 (73 atoms): 3,692 s on 8 vCPUs (AMD EPYC).", "r²SCAN+rVV10 climbing elastic band in our DFT code, with a search for lower electronic states at its top, 17 runs (73 atoms): 255 to 1,891 s each on 16 vCPUs (AMD EPYC).", "single points in our DFT code, with searches for lower electronic states, by r²SCAN+rVV10, rev-vdW-DF2, RPBE, 6 runs (1 to 73 atoms): 46 to 207 s each on 16 vCPUs (AMD EPYC).", "HSE06+rVV10 single point in our DFT code, started from r²SCAN+rVV10's, with searches for lower electronic states, 6 runs (1 to 73 atoms): 19 to 34 s each on one H200.", "single points in our DFT code, with searches for lower electronic states, by r²SCAN+rVV10 (72 atoms): 40 s on 16 vCPUs (AMD EPYC).", "r²SCAN+rVV10 relaxation of the solid metal in our DFT code (1 atoms): 9 s on 8 vCPUs (AMD EPYC)."]}